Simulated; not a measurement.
{"formula": "NaBaCrF6", "space_group": "P312", "property": "magnetic ground state among collinear orders", "method": {"name": "r²SCAN+U (U = 1 eV on Cr)", "program": "dft", "known_error": "On oxides and halides with a U in our tests, it told rightly whether a magnet has a net moment or is an antiferromagnet in 158 of 184, missed measured ordered moments by 0.3 μB on average, and gave an order to 10 of 11 that really have none. Its competing phases and elements may have used any of our builds. Put on one zero, their energies agreed within 0.13 meV per atom in nine of ten, but about one magnetic run in fifty ended in another state."}, "notes": ["The moments are spins alone, and a site's is that within a sphere whose radius is about 0.4 of its atom's shortest bond.", "In our tests on five chlorides and bromides, the gap in r²SCAN with a U was up to 1.5 eV too narrow. We have tested no fluoride, whose gap may be several eV too narrow."], "caution": "Some of these results are doubtful; see the notes after them.", "values": {"magnetic_order": "ferromagnetic", "kind_of_order_is_decided_in_this_method": false, "net_moment_μB_per_formula_unit": 3.0, "magnetisation_T": 0.24, "site_moments_μB": {"Cr": 2.42}}, "structure": {"cell": {"a": 5.566, "c": 5.411}, "sites": [["Na", "1a", 0, 0, 0], ["Ba", "1d", "1/3", "2/3", 0.5], ["Cr", "1e", "2/3", "1/3", 0], ["F", "6l", 0.3785, 0.0568, 0.7968]], "relaxed_in": "r²SCAN+U (U = 1 eV on Cr)", "starting_structure": "a calculated one from the Alexandria database"}, "ground_state": {"method": "r²SCAN+U", "program": "dft", "energy_above_hull_meV_per_atom": 29}, "notes_on_the_results": {"notes": ["The lowest orders that were compared lie within 1 meV per magnetic atom of each other, so in this method the crystal would order only below about 10 K, if at all, unless other pairs of spins couple more strongly.", "The crystal lies 29 meV per atom above another structure of this formula, one from the Materials Project in space group Pna2_1.", "The magnetic order is undecided, since the lowest states are too close to rank with confidence. One of them has opposed spins and no net moment, and the values are for another.", "This is the lowest state found from five collinear starts. With the full k-points, and relaxed only where that promised a gain, the best other state, in which the share of Cr–Cr pairs that are opposed is all at 5.41 Å and none at 5.57 Å, lies within 0.1 meV per Cr of it. The gap depends on the order: in r²SCAN+U and on the same k-points, another state, with opposed spins and no net moment, has a gap that is 0.07 eV wider."]}}